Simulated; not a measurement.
{"formula": "Nb14MoPd", "space_group": "P4/mmm", "property": "Bader charges", "method": {"name": "r²SCAN, with Bader's analysis of the density", "program": "our DFT code", "known_error": "In our tests on over 100 crystals, our DFT code's and VASP's mean charges of an element differed by 0.01 e in the median, and by about 0.3 e at most, in perchlorates, where our DFT code's match a calculation with all the electrons."}, "notes": ["Sites are numbered by element in the order of the structure's list, and are given only where an element's atoms differ by 0.05 e or more.", "A Bader charge is not an oxidation state: in a salt it's usually smaller, and in an alloy it also counts how the atoms share the space.", "Our own script averages the atoms' charges, and gives any maximum of the density on a bond between two like atoms of a non-metal or metalloid to those atoms.", "Electrons between the atoms, as in an electride, count as an atom's unless the density has a maximum there."], "values": {"mean_charges_e": {"Nb": 0.15, "Mo": -0.68, "Pd": -1.36}, "charges_of_unlike_sites_e": {"Nb1": -0.02, "Nb2": 0.01, "Nb3": 0.07, "Nb4": 0.06, "Nb5": 0.23}, "mean_basin_volumes_Å3": {"Nb": 17.3, "Mo": 19.1, "Pd": 20.7}}, "structure": {"cell": {"a": 6.546, "c": 6.567}, "sites": [["Nb", "1a", 0, 0, 0], ["Nb", "1c", 0.5, 0.5, 0], ["Nb", "2e", 0, 0.5, 0.5], ["Nb", "2f", 0, 0.5, 0], ["Nb", "8r", 0.2468, 0.2468, 0.2516], ["Mo", "1b", 0, 0, 0.5], ["Pd", "1d", 0.5, 0.5, 0.5]], "relaxed_in": "r²SCAN", "starting_structure": "a calculated one from the Alexandria database"}, "ground_state": {"method": "r²SCAN", "program": "our DFT code", "energy_above_hull_meV_per_atom": 3, "magnetic_order": "none"}, "run_times": {"this_property": ["Our DFT code, r²SCAN single point with Bader charges (16 atoms, 700 k-points): 20 s on 16 vCPUs (AMD EPYC)."]}}